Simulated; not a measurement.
{"formula": "ScAlCO", "space_group": "P6_3mc", "property": "point defect", "of": {"defect": "B on C's site"}, "method": {"name": "HSE06 supercell at one k-point, with the atoms held where r²SCAN left them after a search in PBEsol, and corrected for its size", "program": "VASP 6.6.1, with our DFT code for the band gap and the permittivities, and pydefect 0.10.1 for the correction", "known_error": "Only two deep acceptors' levels were checked, which were 0.06 and 0.13 eV deeper than measured; it binds localised holes less deeply than our study in r²SCAN, by up to 2 eV in the widest gaps."}, "notes": ["Charges from +1 to −1 were calculated, in a supercell of 72 atoms whose images lie 9.7 Å apart. There, at one mean-value k-point, away from Γ, VASP relaxed nine defect structures with PBEsol, and then, with r²SCAN, the best at each charge that the defect held. A relaxation stops, often at its first step in the second functional, once it is predicted to gain under 4 meV more in the first or 8 meV in the second, and that gain is counted. One that runs out of steps may have up to 50 meV left. The size correction (after Kumagai and Oba) uses a static permittivity of 13 to 22 by axis.", "Each charge's spin was chosen at a k-point that splits degenerate levels, and in PBEsol unless another came close there, so a higher one may be the true one. Only the nearest neighbours are listed, so longer bonds may be left out.", "The remaining notes are on the crystal's structure and ground state.", "The gap in r²SCAN is typically 20 to 30% too narrow, by our tests."], "caution": "Some of these results are doubtful; see the notes after them.", "values": {"host_band_gap_eV": 2.17, "stable_charges": [1, 0, -1], "transition_levels": [{"charges": "+1/0", "above_valence_band_eV": 0.26, "below_conduction_band_eV": 1.92}, {"charges": "0/-1", "above_valence_band_eV": 0.8, "below_conduction_band_eV": 1.37}]}, "structure": {"cell": {"a": 3.245, "c": 10.177}, "sites": [["Sc", "2b", "1/3", "2/3", 0], ["Al", "2a", 0, 0, 0.2167], ["C", "2b", "1/3", "2/3", 0.6381], ["O", "2a", 0, 0, 0.3932]], "relaxed_in": "r²SCAN", "starting_structure": "a calculated one from the Materials Project"}, "ground_state": {"method": "r²SCAN", "program": "our DFT code", "energy_above_hull_meV_per_atom": 0, "magnetic_order": "none"}, "notes_on_the_results": {"notes": ["VASP then ran HSE06 on four of the defect's structures and on the perfect cell, with the atoms held. Those are the states that were stable in r²SCAN or might become so, and the hybrid hasn't tested any other charge. The valence-band top is the perfect cell's highest level, moved by r²SCAN's step from its k-point to the true top, and the gap of 2.2 eV is HSE06's by our DFT code.", "As the Fermi level rises through the gap, the defect's charge goes from +1 to 0, then −1. (+1/0) lies 0.26 eV above the valence-band top and 1.92 eV below the conduction-band bottom. (0/−1) lies 0.80 eV above the valence-band top and 1.37 eV below the conduction-band bottom.", "Counting from the valence-band top, the study from r²SCAN's energies, in the same gap, has (+1/0) unsettled at 0.24 eV; (0/−1) at 0.83 eV. That study's energy at a charge of 0 isn't plain r²SCAN's, whose self-interaction tends to spread a carrier. The trapped hole's energy is taken from its orbital, as calculated in the same structure without that carrier.", "At a charge of −1, it has 3 Al at 2.08 Å and 3 Sc at 2.33 Å, where C had 3 Al at 2.04 Å and 3 Sc at 2.34 Å. At a charge of 0, with one unpaired electron and 34% of the atoms' spin on one B, it has 3 Al at 2.09 to 2.13 Å and 3 Sc at 2.34 to 2.38 Å, where C had 3 Al at 2.04 Å and 3 Sc at 2.34 Å. At a charge of +1, with two unpaired electrons and 37% of the atoms' spin on one B, it has 3 Al at 2.15 Å and 3 Sc at 2.42 Å, where C had 3 Al at 2.04 Å and 3 Sc at 2.34 Å.", "With self-interaction taken out, the study in r²SCAN traps a hole 0.83 eV from the valence-band top, at a charge of 0. Methods can differ by half an eV or more on such a carrier, even on one structure.", "In r²SCAN another spin lay about as low at a charge of +1. The hybrid wasn't run with that spin, so such a charge may be more stable than it seems here."]}, "run_times": {"this_property": ["Our DFT code, r²SCAN single point (8 atoms, 147 k-points): 4 s on 4 vCPUs (Intel Xeon 6975P-C).", "Our DFT code, HSE06 single point with band energies (8 atoms, 147 k-points, bands at 2 k-points): 23 s on 16 vCPUs (AMD EPYC).", "Our DFT code, r²SCAN single point with band energies (8 atoms, 243 k-points, bands at 4 k-points): 5 s on 4 vCPUs (AMD EPYC).", "Our DFT code, r²SCAN DFPT Γ-point phonons, permittivity and Born charges with their ground state (8 atoms, 243 k-points, 576-point k-mesh for the density and further k-points of its own for the field's response): 21 s on 16 vCPUs (AMD EPYC).", "pydefect, finite-size charge corrections, 17 runs: 2 to 4 s each on 4 vCPUs (AMD EPYC), summing to 54 s.", "Its runs, timed or not, include those on the perfect crystal, and the semilocal search for the defect's structures."]}}